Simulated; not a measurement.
{"material": "amorphous Al₅₆Hf₄₄ oxide", "nominal_atomic_percent": {"Al": 20.59, "Hf": 16.18, "O": 63.24}, "how_its_cells_were_made": "The learned potential PET-MAD-S 1.6 cooled 6 melts of about 99 atoms (starting temperature 3900 to 4400 K) at 86 to 97 K/ps, with its pressure corrected to DFT's, to 45% of their starting temperature, and then to 300 K in a few ps. VASP, in r²SCAN+rVV10 without spin, then relaxed each glass's atoms and volume at 0 K. Springs kept the hot anions from pairing. So fast a quench leaves more disorder than a real glass has, and the composition may really crystallise or unmix.", "cell": "Number 1 of 6. One cell's values scatter about the glass's.", "atoms_in_the_cell": {"Al": 20, "Hf": 16, "O": 62}, "structure": {"method": "A learned potential's quench, last relaxed in r²SCAN+rVV10 by our DFT code.", "cubic_cell_side_angstrom": 10.428, "positions_angstrom": {"Al": [[3.35, 2.26, 1.91], [8.83, 4.09, 3.56], [8.57, 0.51, 7.04], [0.97, 0.4, 0.81], [7.07, 8.71, 4.07], [1.05, 6.12, 3.75], [7.89, 8.02, 7.15], [2.84, 3.86, 4.58], [4.9, 5.58, 1.07], [9.27, 6.52, 5.55], [5.5, 3.39, 3.54], [9.21, 9.22, 9.58], [3.05, 7.84, 1.96], [5.85, 0.39, 2.14], [5.44, 6.58, 3.8], [4.33, 9.67, 4.44], [3.42, 1.1, 9.35], [4.87, 8.35, 6.73], [1.76, 10.39, 3.45], [10.03, 8.78, 3.12]], "Hf": [[0.75, 3.33, 1.9], [6.94, 4.08, 6.01], [3.73, 1.51, 6.3], [7.44, 3.24, 1.14], [2.38, 3.99, 9.45], [2.04, 6.2, 6.84], [9.62, 5.14, 8.53], [5.75, 8.93, 9.87], [6.01, 2.16, 8.56], [7.89, 6.84, 1.2], [8.63, 1.05, 3.72], [9.72, 2.03, 9.21], [0.09, 3.11, 6.3], [4.82, 6.03, 8.47], [0.71, 6.83, 0.47], [2.2, 8.94, 8.84]], "O": [[2.56, 7.77, 0.25], [5.95, 6.67, 0.05], [5.97, 2.35, 6.58], [8.85, 6.6, 7.34], [2.67, 0.31, 7.87], [5.26, 8.02, 4.87], [7.98, 7.94, 5.42], [3.88, 2.46, 8.22], [8.35, 5.18, 4.89], [8.64, 3.73, 7.22], [0.78, 2.18, 0.18], [0.86, 9.49, 1.99], [8.83, 3.59, 10.02], [8.76, 9.36, 7.84], [4.33, 6.63, 2.38], [5.93, 10.1, 3.72], [10.11, 1.35, 7.26], [6.2, 4.97, 7.6], [7.22, 2.99, 3.87], [2.42, 10.43, 10.32], [4.15, 8.27, 8.74], [5.65, 5.03, 4.55], [9.6, 2.68, 4.66], [0.07, 0.0, 4.08], [7.33, 1.25, 1.76], [2.64, 3.64, 2.81], [3.13, 9.08, 3.21], [4.3, 2.95, 4.79], [10.41, 7.37, 4.41], [6.29, 8.01, 7.78], [0.22, 5.27, 6.29], [9.3, 2.68, 2.25], [6.24, 3.37, 10.02], [5.18, 0.44, 9.31], [0.32, 8.41, 9.6], [7.73, 8.64, 10.32], [4.86, 1.8, 2.53], [5.19, 9.5, 1.19], [2.97, 0.52, 4.68], [3.32, 2.5, 0.19], [2.03, 2.87, 5.82], [1.82, 1.35, 2.25], [3.21, 4.87, 7.82], [9.64, 7.52, 1.82], [4.06, 6.8, 6.75], [1.18, 4.75, 0.58], [7.83, 1.26, 8.51], [7.94, 0.5, 5.47], [4.67, 10.03, 6.23], [1.74, 8.09, 7.1], [9.81, 0.28, 10.28], [0.61, 3.47, 8.38], [6.85, 7.29, 2.95], [2.38, 5.56, 4.82], [0.11, 4.73, 3.28], [5.59, 4.22, 1.95], [3.85, 5.22, 10.17], [1.67, 6.81, 2.33], [9.16, 6.22, 10.13], [8.11, 4.97, 2.01], [1.1, 5.94, 8.82], [8.39, 9.47, 3.13]]}}, "density": {"method": "The volume that VASP's r²SCAN+rVV10 gave after the learned potential's quench.", "known_error": "It was 4% from the measured density (root mean square) in 45 oxide glasses and dense films.", "g_per_cm3": 6.43}, "thermal_conductivity": {"method": "Calculated by the harmonic theory of Allen and Feldman, in r²SCAN+rVV10 without spin, by our plane-wave PAW DFT code. That relaxed the cell's atoms again at its volume, to 0.003 eV/Å, and found its force constants by perturbation theory, at 500 eV and Γ. They were interpolated to 4×4×4 wavevectors, with the long-ranged forces of the Born charges. A mode's diffusivity sums its couplings to the others by the heat flux, and we gave that sum's delta function a Gaussian's standard deviation of 1.4 meV, which is four spacings of the lower half of the modes. The modes have Bose–Einstein statistics, and the structure is frozen at every temperature. Anharmonicity, the long free paths of sound waves, any electrons' heat and a film's interfaces are left out.", "known_error": "It usually reads low, and it failed its check on films. For about 55 bulk oxide glasses at room temperature, it gave a median 0.8 of the measured value, and 0.65 to 1.1 for eight in ten. About a quarter of those were measured as diffusivities, which we multiplied by our own heat capacities. For 19 oxide and nitride films the median was 0.8 too, but that range was 0.5 to 1.6, and it predicted the changes between one laboratory's films no better than assuming none. In–Zn and In–Ga–Zn oxides read 0.45 to 0.75, and no oxide of Hf or Zr could be checked. Other temperatures are nearly unchecked, and the cold values can be much lower still, as Si₃N₄'s was at 100 K.", "at_300_k_w_per_m_k": 0.917, "along_x_y_and_z_at_300_k_w_per_m_k": [0.928, 0.893, 0.929], "by_temperature_w_per_m_k": {"100 K": 0.368, "150 K": 0.561, "200 K": 0.715, "250 K": 0.831, "300 K": 0.917, "400 K": 1.03, "500 K": 1.09, "600 K": 1.13}}, "dielectric_response": {"method": "Perturbation theory in r²SCAN+rVV10 by our DFT code, on a shifted 2×2×2 mesh, with the ions' part from the harmonic modes at Γ. One soft mode can dominate that part in a cell.", "known_error": "These weren't themselves checked against measurements. In 356 oxide cells both constants were a median 2% above those of a method in VASP, whose static constant erred by about 25% against measured oxides. That one was 1.6 to 1.8 times too high for five of nine films with much La or Zr, and only 0.4 to 0.6 of the four highest measured constants, those of Nb₂O₅, SrTa₂O₆, LaLuO₃ and a bismuth borate.", "electronic_dielectric_constant": 3.56, "static_dielectric_constant": 13.6, "mean_born_charges_e": {"Al": 2.9, "Hf": 4.71, "O": -2.15}}, "run_times": ["r²SCAN+rVV10 relaxation, perturbation theory with a field and Allen–Feldman sums in our DFT code (98 atoms): 624 s on 16 vCPUs (AMD EPYC)."]}